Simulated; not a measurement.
{"formula": "AgSnO(AsO4)", "space_group": "C2/c", "property": "surface energy and band edges", "of": {"face": "(1 0 0)", "termination": "O, with O at 0.51 Å and AgSnOAs at 1.17 Å beneath it as cut"}, "method": {"name": "r²SCAN on a slab, with HSE06 for the band edges that are marked so", "program": "dft", "known_error": "In our tests on ten faces, ionisation energies were on average 0.4 eV off in HSE06 and 0.8 in r²SCAN, and up to 1.1 and 1.7 too low (MgO), and seven faces' affinities 0.3 and 0.4 eV off on average, and up to 0.9 and 1.2; the surface energy is untested."}, "notes": ["The cut breaks 6.0 Ag–O (2.56 Å) and 6.0 Sn–O (2.12 Å) bonds per nm², for the two new faces together.", "The slab is bare and stoichiometric. A learned potential (PET-OMat) chose its cut and starting positions, from which r²SCAN relaxed it, with its middle held. A reconstruction may have been missed.", "The values leave out spin–orbit coupling.", "The remaining notes are on the crystal's structure and ground state.", "r²SCAN puts Cu's and Ag's filled d levels too high, so such a compound's gap is typically 0.8 to 1.5 eV too narrow, and can close."], "structure": {"cell": {"a": 6.998, "b": 9.05, "c": 7.32, "beta": 114.95}, "sites": [["Ag", "4e", 0, 0.3321, 0.25], ["Sn", "4a", 0, 0, 0], ["As", "4e", 0, 0.6819, 0.25], ["O", "4e", 0, 0.0788, 0.25], ["O", "8f", 0.1032, 0.2114, 0.6235], ["O", "8f", 0.1838, 0.4315, 0.9159]], "relaxed_in": "r²SCAN", "starting_structure": "a calculated one from the Alexandria database", "slab": {"atoms": 96, "thickness_A": 19.0, "surface_cell": {"a": 7.32, "b": 9.05, "gamma": 90.0}}}, "values": {"surface_energy_J_per_m2": 0.62, "ionisation_energy_eV": 6.35, "electron_affinity_eV": 5.27, "ionisation_energy_hse06_eV": 7.25, "electron_affinity_hse06_eV": 4.95, "gap_at_face_eV": 1.08, "tensile_surface_stress_averaged_over_directions_N_per_m": 1.7, "outer_atoms_move_out_from_slab_middle_A": {"O": -0.11}}, "ground_state": {"method": "r²SCAN", "program": "dft", "energy_above_hull_meV_per_atom": 2, "magnetic_order": "none"}, "run_times": {"this_property": ["The learned potential PET-OMat, first guess at the structure, which DFT may not use (16 atoms): 9 s on 4 vCPUs (AMD EPYC).", "The learned potential PET-OMat, screening and relaxations of candidate slabs, 3 runs (at most 128 atoms): from 2.0 min (1 face) to 25 min (15 faces) on 16 vCPUs, summing to 30 min.", "r²SCAN relaxation in a fixed cell, 6 runs (cell with vacuum): from 29 s (96 atoms, 6 k-points, 5 steps) to 48 s (64 atoms, 9 k-points, 6 steps) on 16 vCPUs (AMD EPYC), summing to 3.5 min.", "r²SCAN single point, 9 runs (cell with vacuum): from 11 s (48 atoms, 6 k-points) to 34 s (96 atoms, 9 k-points) on 16 vCPUs (AMD EPYC), summing to 3.1 min.", "r²SCAN single point, 4 runs: from 10 s (16 atoms, 60 k-points) to 14 s (32 atoms, 6 k-points, cell with vacuum) on 4 vCPUs (AMD EPYC), summing to 49 s.", "r²SCAN single point with band energies, 3 runs (cell with vacuum): from 33 s (48 atoms, 12 k-points, bands at 29 k-points) to 63 s (96 atoms, 9 k-points, bands at 14 k-points) on 16 vCPUs (AMD EPYC), summing to 2.5 min.", "r²SCAN single point with band energies, 2 runs (16 atoms, bands at 1 k-point): 8 s (45 k-points) and 11 s (84 k-points) on 4 vCPUs (AMD EPYC).", "HSE06 single point with band energies (16 atoms, 84 k-points, bands at 2 k-points): 30 s on 16 vCPUs (AMD EPYC).", "HSE06 single point, 3 runs (cell with vacuum): from 41 s (32 atoms, 6 k-points) to 1.7 min (64 atoms, 4 k-points) on 16 vCPUs (AMD EPYC), summing to 3.5 min.", "Together these used 12 vCPU-hours.", "These runs were for 3 cuts of its faces together."]}}